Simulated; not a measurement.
{"formula": "SrAl2SiO6", "space_group": "C2/c", "property": "refractive index and optical absorption", "method": {"name": "r²SCAN by independent particles, moved to HSE06's gap, without excitons, local fields, phonons or spin–orbit coupling", "program": "dft", "known_error": "In our tests on 54 crystals with direct gaps over 1.2 eV, it missed the refractive index measured below the gap by 3% on average, while Abbe numbers were about a quarter too high, and absorption near the edge was often only half the measured."}, "notes": ["The remaining notes are on the crystal's structure and ground state.", "The gap in r²SCAN is typically 20 to 30% too narrow, by our tests."], "values": {"refractive_index_at_long_wavelengths": 1.61, "electronic_permittivity": 2.6, "refractive_index_at_589_nm": 1.63, "refractive_index_at_589_nm_by_polarisation": {"perpendicular to the bc plane": 1.61, "along b": 1.62, "along c": 1.65}, "birefringence_at_long_wavelengths": 0.038, "birefringence_at_589_nm": 0.039, "abbe_number": 66, "onset_of_direct_absorption_at_1_per_μm_eV": 6.16, "onset_above_band_gap_eV": 0.48, "onset_of_direct_absorption_at_10_per_μm_eV": 7.45, "direct_absorption_at_589_nm_per_μm": 0, "efficiency_of_an_ideal_solar_cell_0.5_μm_thick_by_direct_absorption_percent": 0.0}, "structure": {"cell": {"a": 10.751, "b": 9.126, "c": 6.198, "beta": 120.54}, "sites": [["Sr", "4e", 0, 0.1914, 0.25], ["Al", "8f", 0.2052, 0.4381, 0.1549], ["Si", "4e", 0, 0.809, 0.25], ["O", "8f", 0.0997, 0.2836, 0.0001], ["O", "8f", 0.1047, 0.0913, 0.6925], ["O", "8f", 0.1773, 0.4396, 0.4146]], "relaxed_in": "r²SCAN", "starting_structure": "a calculated one from the Alexandria database"}, "ground_state": {"method": "r²SCAN", "program": "dft", "energy_above_hull_meV_per_atom": 72, "magnetic_order": "none"}, "notes_on_the_results": {"notes": ["Every transition is moved up by 1.08 eV, which makes the least direct gap 5.81 eV, as in HSE06. The band gap in HSE06 is 5.67 eV, and without phonons nothing is absorbed between the two.", "The transition across r²SCAN's least direct gap, at Γ, is forbidden or nearly so: its Kane energy 2|p|²/m is under 0.01 eV. The first transition at that point whose mean Kane energy is 1 eV or more lies 0.86 eV higher.", "Direct absorption that is under 1 per μm, but can still matter in a thick piece, begins at the least direct gap of 5.81 eV.", "Some polarisation reaches 1 per μm at 6.01 eV, and at 7.00 eV all of them do, a spread of 0.99 eV. The first polarisation lies nearly perpendicular to the bc plane and the last at 4° from c, 89° apart.", "Up to 13 eV, the mean ε₂, smoothed by 0.1 eV, has a peak of 2.8 at 11.3 eV.", "The onsets share the error of HSE06's gap. In our tests on crystals other than halides to which it gave 4 to 6 eV, HSE06 missed 14 measured band gaps by 0.4 eV on average, nearly always too narrow, and 28 edges of absorption by as much, either way."]}, "run_times": {"this_property": ["HSE06 single point with band energies (20 atoms, 3×3×3 k-mesh, bands at 5 k-points): 17 s on 16 vCPUs (AMD EPYC).", "r²SCAN single point with independent-particle optics (20 atoms, 75 k-points, 124 bands, k·p interpolation between the k-points): 65 s on 4 vCPUs (AMD EPYC).", "r²SCAN single point with independent-particle optics (20 atoms, 75 k-points, 1 k-point for the optics, 47 empty bands): 21 s on 4 vCPUs (AMD EPYC).", "Together these used 10 vCPU-minutes."]}}